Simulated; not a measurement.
{"formula": "Sr6Ni5O15", "space_group": "R32", "property": "lattice thermal conductivity", "of": {"temperature_K": 300}, "method": {"name": "the phonons' Boltzmann equation with three-phonon, four-phonon and isotope scattering but none by spins, and wave-like tunnelling between branches, on forces from r²SCAN+U", "program": "The DFT code, phono3py 4.13 and FourPhonon 1.3, with our own scripts for the force constants", "known_error": "In our test of r²SCAN near 300 K on 44 crystals that are bonded in three dimensions, it lay typically 13% above single crystals' measured values and 50% above polycrystals', and one in ten was off by a factor of 2. None of those was a metal or a magnet, or held hydrogen."}, "notes": ["The crystal is taken as perfectly ordered, and any mixing of its elements on one kind of site, as in a solid solution, would usually lower the conductivity, and greatly if their masses differ widely.", "The conductivity is a mean over directions, for the perfect lattice as it is at 0 K, whether or not that survives to this temperature.", "The force constants were fitted to the forces in 52 randomly displaced supercells, with Born charges found by perturbation theory with PBEsol+U, on the crystal as relaxed in that, with a U of 6.2 eV on Ni.", "The forces are those of the ferromagnetic state that was calculated, at 0 K. Heat that the spins carry is left out, and so is their scattering of phonons. That scattering would lower the lattice's part, above all where the spins are disordered. In our test at 300 K, MnF₂, MnO and MnTe, and NiO and Fe₂O₃ with a U, came out at 0.7 to 1.4 times their measured conductivities, but Cr₂O₃ at 3.4 times.", "The strongest bonds set the cubic forces' share, which says little of a loosely held atom.", "The carriers' medians are weighted by the heat that each mode carries, and that of the free path needn't be the product of the other two. These medians follow whichever modes still carry the heat, so more scattering can raise them.", "Branches are counted from the lowest at each wavevector.", "The phonons' mesh has 225 wavevectors, and a listed mode's share of the heat is that of all its equivalent wavevectors together. The modes nearest Γ also stand for the longer waves that the mesh misses, so their shares, and those of the lowest frequencies, depend on the mesh.", "Tunnelling between branches is in the conductivity, and is left out of the shares of the heat and of the medians.", "An element's sites are numbered in the order in which the structure lists them.", "The heat capacity and the diffusivity too are the vibrations' alone.", "Wavevectors q are in the reciprocal axes of the conventional cell.", "The remaining notes are on the crystal's structure and ground state.", "In our tests on oxides of divalent Mn or Ni, the gap in r²SCAN with a U was mostly too narrow, by up to 1.8 eV.", "r²SCAN+U can choose the wrong magnetic order, or give one to a crystal that really has none."], "caution": "The crystal's structure or ground state is in some doubt; see the notes after the results.", "values": {"conductivity_W_per_m_K": 2.2, "conductivity_by_axis_W_per_m_K": {"a": 1.8, "b": 1.8, "c": 3.1}, "isotopically_pure_conductivity_W_per_m_K": 2.2, "conductivity_in_100_nm_grains_W_per_m_K": 1.9, "conductivity_by_axis_within_one_100_nm_grain_W_per_m_K": {"a": 1.4, "b": 1.4, "c": 2.7}, "frequency_below_which_heat_is_carried_in_100_nm_grains_cm-1": {"50%": 60, "90%": 316}, "percent_of_heat_by_the_lowest_three_branches_in_100_nm_grains": 69, "lattice_thermal_diffusivity_mm2_per_s": 0.85, "isochoric_heat_capacity_MJ_per_m3_K": 2.62, "heat_carriers": {"median_free_path_nm": 21, "median_speed_km_per_s": 2.8, "median_lifetime_ps": 6.5, "percent_of_heat_capacity_that_carries_half_the_heat": 0.48}, "frequency_below_which_heat_is_carried_cm-1": {"50%": 55, "90%": 216}, "percent_of_heat_by_frequency_cm-1": {"0 to 50": 46, "50 to 100": 35, "100 to 150": 5, "150 to 200": 2, "200 to 250": 2, "250 to 300": 1, "300 to 350": 1, "350 to 400": 1, "400 to 450": 2, "over 450": 4}, "percent_of_heat_by_branch": {"1": 23, "2": 32, "3": 20, "4": 2, "5": 3, "6": 1, "7 to 78": 19}, "modes_that_carry_the_most_heat": [{"branch": 3, "at": "q = (1/5, 0, 0)", "equivalent_wavevectors": 6, "frequency_cm-1": 47, "speed_km_per_s": 5.6, "lifetime_ps": 9.2, "percent_of_heat": 9.7}, {"branch": 2, "at": "q = (1/5, 0, 0)", "equivalent_wavevectors": 6, "frequency_cm-1": 27, "speed_km_per_s": 3.3, "lifetime_ps": 22, "percent_of_heat": 8.1}, {"branch": 1, "at": "q = (1/5, 0, 0)", "equivalent_wavevectors": 6, "frequency_cm-1": 22, "speed_km_per_s": 2.6, "lifetime_ps": 22, "percent_of_heat": 5.1}, {"branch": 2, "at": "q = (1/5, 0, 1/3)", "equivalent_wavevectors": 6, "frequency_cm-1": 44, "speed_km_per_s": 3.5, "lifetime_ps": 11, "percent_of_heat": 4.4}, {"branch": 3, "at": "q = (0, 0, 1/3)", "equivalent_wavevectors": 2, "frequency_cm-1": 60, "speed_km_per_s": 5.5, "lifetime_ps": 8.7, "percent_of_heat": 3.7}, {"branch": 1, "at": "q = (0, 1/5, 1/3)", "equivalent_wavevectors": 6, "frequency_cm-1": 36, "speed_km_per_s": 3.0, "lifetime_ps": 12, "percent_of_heat": 3.4}, {"branch": 2, "at": "q = (0, 1/5, 1/3)", "equivalent_wavevectors": 6, "frequency_cm-1": 43, "speed_km_per_s": 3.2, "lifetime_ps": 9.9, "percent_of_heat": 3.2}, {"branch": 3, "at": "q = (1/5, 0, 1/3)", "equivalent_wavevectors": 6, "frequency_cm-1": 67, "speed_km_per_s": 4.2, "lifetime_ps": 5.3, "percent_of_heat": 3.0}], "heat_capacity_weighted_anharmonic_linewidth_percent_of_frequency": 3.6, "cubic_forces_at_classical_thermal_displacements_percent_of_harmonic": 14, "four_phonon_percent_of_heat_carrying_phonons_scattering": 12, "tunnelling_percent_of_conductivity": 25}, "structure": {"cell": {"a": 9.435, "c": 12.535}, "sites": [["Sr", "9d", 0.3534, 0, 0], ["Sr", "9e", 0.6648, 0, 0.5], ["Ni", "3a", 0, 0, 0], ["Ni", "6c", 0, 0, 0.2091], ["Ni", "6c", 0, 0, 0.4046], ["O", "9e", 0.1507, 0, 0.5], ["O", "18f", 0.0101, 0.8508, 0.6872], ["O", "18f", 0.0193, 0.1643, 0.1232]], "relaxed_in": "r²SCAN+U (U = 2.4 eV on Ni)", "starting_structure": "a guess, made by putting other elements into another crystal's structure, and relaxing or resizing it with learned potentials"}, "ground_state": {"method": "r²SCAN+U", "program": "dft", "energy_above_hull_meV_per_atom": 9, "magnetic_order": "ferromagnetic", "kind_of_order_is_decided_in_this_method": false}, "notes_on_the_results": {"notes": ["The conductivity would be 12% higher without four-phonon scattering, and unchanged in the relaxation-time approximation.", "Our own correction for the longest sound waves, which phono3py's mesh samples poorly, gives 15% of the conductivity.", "The grains' walls are taken to scatter every phonon. The conductivity in grains includes 0.55 W/(m K) of tunnelling, which was calculated again with the walls' scattering added to the modes' widths. The values by axis within one grain include tunnelling.", "Tunnelling isn't calculated again for the mean values without four-phonon scattering and with one isotope of each element, but is held at 0.55 W/(m K).", "By the fitted force constants, the lowest optical mode at Γ is 80 cm⁻¹, with 88% of its kinetic energy on Sr (49% on Sr2 and 39% on Sr1); and the lowest mode of the waves that double the cell, at q = (1/2, 0, 1/2), is 63 cm⁻¹, with 75% of its kinetic energy on Sr (42% on Sr2 and 33% on Sr1), 12% on Ni and 12% on O. A mode can be low because its atoms are heavy, so these shares needn't show which atom is held most loosely.", "A separate calculation of its harmonic spectrum, by frozen waves, found no imaginary mode at its own wavevectors.", "The remaining notes are on the crystal's structure and ground state.", "The magnetic order is undecided, since the lowest states are too close to rank with confidence.", "The gap depends on the order: in r²SCAN+U and on the same k-points, another state, with opposed spins and no net moment, has a gap that is 0.07 eV wider."]}, "run_times": {"this_property": ["Drawing of randomly displaced supercells: 4 s on 4 vCPUs (Intel Xeon).", "r²SCAN+U single point, 58 runs (spin-polarised): from 49 s (78 atoms, 2×2×2 k-mesh) to 5.6 min (130 atoms, 9 k-points) on 16 vCPUs (AMD EPYC), summing to 2.0 h.", "PBEsol+U single point, 5 runs (26 atoms, spin-polarised): from 25 s to 73 s (both of those: 32 k-points) on 4 vCPUs (AMD EPYC), summing to 4.3 min.", "PBEsol+U single point (26 atoms, 128 k-points, spin-polarised): 24 s on 16 vCPUs (AMD EPYC).", "PBEsol+U search for the lowest filling of the orbitals (26 atoms, 3×3×3 k-mesh, spin-polarised, light settings): 2.0 min on 4 vCPUs (AMD EPYC).", "PBEsol+U relaxation, 2 runs (26 atoms, spin-polarised): 18 s (54 k-points, 2 steps) and 19 s (32 k-points, 6 steps) on 16 vCPUs (AMD EPYC).", "PBEsol+U single point with band energies, 3 runs (26 atoms, 112 k-points, spin-polarised): from 31 s (bands at 19 k-points) to 62 s (bands at 80 k-points) on 16 vCPUs (AMD EPYC), summing to 2.3 min.", "PBEsol+U DFPT permittivity and Born charges with their ground state (26 atoms, 80 k-points, 96-point k-mesh for the field's response in a reduced basis, spin-polarised): 11 min on 16 vCPUs (AMD EPYC).", "phono3py and FourPhonon, phonon Boltzmann transport with three-phonon scattering and randomly sampled four-phonon processes, after a fit of force constants to given forces (26 atoms, 225 three-phonon q-points): 5.7 min on 16 vCPUs (AMD EPYC).", "Together these used 38 vCPU-hours."]}}